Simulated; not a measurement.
{"formula": "Sc5MgAl6", "space_group": "Immm", "property": "Bader charges", "method": {"name": "r²SCAN, with Bader's analysis of the density", "program": "our DFT code", "known_error": "In our tests on over 100 crystals, our DFT code's and VASP's mean charges of an element differed by 0.01 e in the median, and by about 0.3 e at most, in perchlorates, where our DFT code's match a calculation with all the electrons."}, "notes": ["Sites are numbered by element in the order of the structure's list, and are given only where an element's atoms differ by 0.05 e or more.", "A Bader charge is not an oxidation state: in a salt it's usually smaller, and in an alloy it also counts how the atoms share the space.", "Our own script averages the atoms' charges, and gives any maximum of the density on a bond between two like atoms of a non-metal or metalloid to those atoms.", "Electrons between the atoms, as in an electride, count as an atom's unless the density has a maximum there."], "values": {"mean_charges_e": {"Sc": 1.28, "Mg": 1.53, "Al": -1.32}, "charges_of_unlike_sites_e": {"Al1": -1.39, "Al2": -1.28}, "mean_basin_volumes_Å3": {"Sc": 12.6, "Mg": 6.4, "Al": 26.5}}, "structure": {"cell": {"a": 4.704, "b": 6.853, "c": 14.169}, "sites": [["Sc", "2a", 0, 0, 0], ["Sc", "4i", 0, 0, 0.3396], ["Sc", "4j", 0.5, 0, 0.1675], ["Mg", "2d", 0.5, 0, 0.5], ["Al", "4h", 0, 0.2559, 0.5], ["Al", "8l", 0, 0.248, 0.1675]], "relaxed_in": "r²SCAN", "starting_structure": "a calculated one from the Alexandria database"}, "ground_state": {"method": "r²SCAN", "program": "our DFT code", "energy_above_hull_meV_per_atom": 53, "magnetic_order": "none"}, "notes_on_the_results": {"notes": ["The remaining notes are on the crystal's structure and ground state.", "The crystal's relaxation began in space group C2/m with 12 atoms in the primitive cell, and ended within 0.03 Å of the higher symmetry of space group Immm."]}, "run_times": {"this_property": ["Our DFT code, r²SCAN single point with Bader charges (12 atoms, 384 k-points): 12 s on 16 vCPUs (AMD EPYC)."]}}